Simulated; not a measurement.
{"formula": "SrCaCe2As4", "space_group": "P2/m", "property": "orbital make-up of the electronic states", "method": {"name": "r²SCAN+rVV10, with Löwdin's projections of the states", "program": "our DFT code", "known_error": "In our tests on 61 crystals, our DFT code and VASP agreed within 0.05 eV on a centre and 1 point on a share nine times in ten, but another choice of orbitals often changes a share by 10 to 60% of itself, and typically moves a centre by 0.1 eV, or by 0.3 for an early metal's d and 0.7 for a metal's p."}, "notes": ["Our DFT code projects the states on free atoms' orbitals, made orthogonal by Löwdin's method, and our own script averages over energy, so counts and shares are approximate.", "A shell's centre is the mean energy of the middle 80% of its filled states, over all its element's atoms, and its marks are the means around their 10% and 90% points. Its count includes its share of the bonds, so a formally empty shell has one too.", "Energies are from the valence-band top, and states are counted down to −12 eV, or −17 for Ce 5d, As 4s and As 4p. A shell may have gaps between its marks, so its centre is a mean and needn't be a level. Weight in a distant band can pull a mark far out, and the centre too.", "The shares of the highest filled and the lowest empty state are means over any states that are degenerate with them. Those within 0.3 eV can differ, since a flatter band nearby can outweigh that state.", "The rest of the states lies in shells that aren't named, such as most elements' outer s, or in no orbital, as between the atoms. Most metals' empty p shells aren't projected on, so their neighbours' counts and shares take in part of that weight.", "The empty d shells of Sr and Ca are projected on for the shares, and not for the counts.", "The d shells of Sr, Ca and Ce are wide enough to take in part of the neighbours' states, so their weight in the filled states can be too high.", "These states are calculated without spin–orbit coupling, which would split Ce 4f.", "The remaining notes are on the crystal's structure and ground state.", "r²SCAN leaves the 4f electron of trivalent Ce at the Fermi level, which can make an insulator a metal. A partly filled 4f shell has several states in r²SCAN, and a calculation can end in one that is up to 0.1 eV per atom above the lowest."], "caution": "The crystal's structure or ground state is in some doubt; see the notes after the results.", "structure": {"cell": {"a": 7.357, "b": 4.269, "c": 7.393, "beta": 109.58}, "sites": [["Sr", "1a", 0, 0, 0], ["Ca", "1f", 0, 0.5, 0.5], ["Ce", "1e", 0.5, 0.5, 0], ["Ce", "1g", 0.5, 0, 0.5], ["As", "2m", 0.2709, 0, 0.7534], ["As", "2n", 0.275, 0.5, 0.2618]], "relaxed_in": "r²SCAN+rVV10", "starting_structure": "a calculated one from the Alexandria database"}, "values": {"filled_shells": {"Ce 5d": {"electrons_per_atom": 2.3, "centre_eV": null, "lower_mark_eV": null, "upper_mark_eV": -0.8}, "Ce 4f": {"electrons_per_atom": 1.0, "centre_eV": -0.49, "lower_mark_eV": -1.3, "upper_mark_eV": -0.2}, "As 4s": {"electrons_per_atom": 1.6, "centre_eV": -9.28, "lower_mark_eV": -9.6, "upper_mark_eV": -8.8}, "As 4p": {"electrons_per_atom": 4.1, "centre_eV": -1.23, "lower_mark_eV": -2.4, "upper_mark_eV": -0.4}}, "shares_within_0.3_eV_of_the_valence_band_top_percent": {"As 4p": 55, "Ce 4f": 33, "Sr 4d": 4, "Ce 5d": 3, "Ca 3d": 3, "the rest": 2}, "shares_within_0.3_eV_of_the_conduction_band_bottom_percent": {"Ce 4f": 97, "Ce 5d": 1, "Sr 4d": 1, "As 4p": 1}, "shares_of_the_highest_filled_state_percent": {"Ce 4f": 56, "As 4p": 44, "the rest": 1}, "shares_of_the_lowest_empty_state_percent": {"Ce 4f": 98, "Sr 4d": 1}}, "ground_state": {"method": "r²SCAN+rVV10", "program": "our DFT code", "energy_above_hull_meV_per_atom": 9, "magnetic_order": "none"}, "notes_on_the_results": {"notes": ["Part of Ce 5d lies far down, among the s bands, which pull its lower mark down to −8.9 eV, and can pull its centre too, which comes out at −2.22 eV, so neither is given as a value.", "The remaining notes are on the crystal's structure and ground state.", "At its size, the gap in r²SCAN+rVV10 is typically 20 to 40% too narrow, by our tests, and can be under half the real one.", "Its Ce comes out tetravalent, with no moment, which is doubtful in a compound without N, O, F or Cl: in our tests Ce was trivalent in all 30 such compounds that had a gap and a measured structure, though most of their formulas ask for that. So the real crystal, if it exists, may have moments on Ce, and then a narrower gap or none, whatever the method's usual error."]}, "run_times": {"this_property": ["Our DFT code, r²SCAN+rVV10 single point with density of states, 2 runs (8 atoms, 175 k-points, 832-point k-mesh for the density of states): 17 to 19 s each on 16 vCPUs (AMD EPYC).", "Of these, the runs added for the analysis of the shells (methods run: r²SCAN+rVV10) used 5.1 vCPU-minutes.", "Of these, the runs added for the analysis of the band edges (methods run: r²SCAN+rVV10) used 4.5 vCPU-minutes.", "A calculation may also rest on runs that weren't added for it."]}}